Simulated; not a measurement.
{"formula": "Ca3ScTe4", "space_group": "Cmmm", "property": "electric field gradients and quadrupole couplings", "method": {"name": "r²SCAN+rVV10", "program": "dft", "known_error": "In our tests on 74 crystals, none a known magnet or with a U, 83 quadrupole couplings lay typically 10% from the measured ones, but small ones can be far off, and in four salts with nearly degenerate d orbitals Fe's Mössbauer splittings were mostly 1.6 to 3 times too large."}, "notes": ["The gradients are for atoms at rest. Vzz is the tensor's principal value of largest size. A coupling is the size of eQVzz/h, for the isotope's tabulated quadrupole moment Q (Stone, IAEA, INDC(NDS)-0833, 2021). A site's number counts its element's sites in the structure's order.", "Spin–orbit coupling is left out, which can move the gradients at and beside Te. In our tests it moved some heavy elements' by next to nothing, and Bi's in Bi₂Se₃ by over half.", "The gradients are those of the magnetic state, whose order, uneven filling of the orbitals or slight distortion can give a site a gradient or an asymmetry that the structure's symmetry forbids. Where it makes a site's atoms differ, the largest is given. An NQR line leaves out the hyperfine field of that order, which would split it."], "caution": "Some of these results are doubtful; see the notes after them.", "values": {"sites": {"Ca1": {"Vzz_1e21_V_per_m2": -0.06, "asymmetry": 0.31, "isotope": "43Ca", "quadrupole_coupling_size_MHz": 0.058, "highest_NQR_line_MHz": 0.012}, "Ca2": {"Vzz_1e21_V_per_m2": 0.13, "asymmetry": 0.61, "isotope": "43Ca", "quadrupole_coupling_size_MHz": 0.128, "highest_NQR_line_MHz": 0.026}, "Sc": {"Vzz_1e21_V_per_m2": -0.47, "asymmetry": 0.81, "Vzz_axis": "along a", "isotope": "45Sc", "quadrupole_coupling_size_MHz": 2.5, "highest_NQR_line_MHz": 0.498}, "Te1": {"Vzz_1e21_V_per_m2": -7.01, "asymmetry": 0.05}, "Te2": {"Vzz_1e21_V_per_m2": 7.62, "asymmetry": 0.05}}}, "structure": {"cell": {"a": 8.809, "b": 12.408, "c": 4.369}, "sites": [["Ca", "2a", 0, 0, 0], ["Ca", "4f", 0.25, 0.25, 0.5], ["Sc", "2b", 0.5, 0, 0], ["Te", "4h", 0.2629, 0, 0.5], ["Te", "4i", 0, 0.2572, 0]], "relaxed_in": "r²SCAN+rVV10", "starting_structure": "a calculated one from the Alexandria database"}, "ground_state": {"method": "r²SCAN+rVV10", "program": "dft", "energy_above_hull_meV_per_atom": 53, "magnetic_order": "ferromagnetic", "kind_of_order_is_decided_in_this_method": false}, "notes_on_the_results": {"notes": ["At Ca1, Ca2, Te1 and Te2, a coarser mesh of k-points may change the gradient by up to a quarter, or by 0.04 × 10²¹ V/m² where it is small.", "Where the asymmetry is near 1, Vzz's sign and axis say little.", "The remaining notes are on the crystal's structure and ground state.", "The magnetic order is undecided, since the lowest states are too close to rank with confidence. DFT often gives a metal weak moments that the real one lacks, so this one's may not be real."]}, "run_times": {"this_property": ["r²SCAN+rVV10 single point with electric field gradients, 2 runs (8 atoms, spin-polarised): 57 s (768 k-points) and 2.0 min (1,920 k-points) on 16 vCPUs (AMD EPYC)."]}}